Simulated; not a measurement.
{"formula": "RbYbO2", "space_group": "R-3m", "property": "Bader charges", "method": {"name": "r²SCAN, with Bader's analysis of the density", "program": "our DFT code", "known_error": "In our tests on over 100 crystals, our DFT code's and VASP's mean charges of an element differed by 0.01 e in the median, and by about 0.3 e at most, in perchlorates, where our DFT code's match a calculation with all the electrons."}, "notes": ["A Bader charge is not an oxidation state: in a salt it's usually smaller, and in an alloy it also counts how the atoms share the space.", "Our own script averages the atoms' charges, and gives any maximum of the density on a bond between two like atoms of a non-metal or metalloid to those atoms.", "The values leave out spin–orbit coupling.", "The remaining notes are on the crystal's structure and ground state.", "r²SCAN binds trivalent Yb too weakly, by about 0.6 eV for each Yb atom beyond its usual error, and divalent YbCl₂ by 0.4, in our tests against measurement. It also puts Yb's filled 4f levels too high, which narrows the gap of a compound of divalent Yb or closes it.", "Beside the open 4f shell of trivalent Ce, Eu or Yb, the gap in r²SCAN usually opens at the 4f levels, and was 4 to 8 times too narrow in our tests on five oxides.", "With spin–orbit coupling a gap in r²SCAN is usually too narrow, so it needn't be nearer the real one than the gap without.", "r²SCAN can choose the wrong magnetic order, or give one to a crystal that really has none."], "caution": "The crystal's structure or ground state is in some doubt; see the notes after the results.", "values": {"mean_charges_e": {"Rb": 0.81, "Yb": 2.08, "O": -1.44}, "mean_basin_volumes_Å3": {"Rb": 22.3, "Yb": 12.7, "O": 15.3}}, "structure": {"cell": {"a": 3.426, "c": 19.375}, "sites": [["Rb", "3a", 0, 0, 0], ["Yb", "3b", 0, 0, 0.5], ["O", "6c", 0, 0, 0.2244]], "relaxed_in": "r²SCAN", "starting_structure": "a measured one from the Crystallography Open Database"}, "ground_state": {"method": "r²SCAN", "program": "our DFT code", "energy_above_hull_meV_per_atom": 0, "magnetic_order": "ferromagnetic", "kind_of_order_is_decided_in_this_method": false}, "notes_on_the_results": {"notes": ["The remaining notes are on the crystal's structure and ground state.", "The magnetic order is undecided, since the lowest states are too close to rank with confidence."]}, "run_times": {"this_property": ["Our DFT code, r²SCAN single point with Bader charges (4 atoms, 578 k-points, spin-polarised): 26 s on 4 vCPUs (AMD EPYC)."]}}